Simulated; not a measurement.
{"formula": "C11H10Cu2I2N2S", "space_group": "P-1", "property": "point defect", "of": {"defect": "H vacancy", "site": ["H", "2i", 0.0173, 0.297, 0.0259]}, "method": {"name": "r²SCAN+rVV10 supercell at one k-point, searched from several starting structures in PBEsol, corrected for its size, and set against HSE06's band edges", "program": "VASP 6.6.1, with our DFT code for the band edges and the permittivity, and pydefect 0.10.1 for the correction"}, "notes": ["The remaining notes are on the crystal's structure and ground state.", "r²SCAN binds monovalent Cu in halides too weakly against divalent Cu and the metal, by 0.3 to 0.5 eV for each Cu atom in our tests against measurement. So it makes the real CuCl, CuBr and CuI unstable, and halides with less Cu too stable.", "r²SCAN+rVV10 puts Cu's and Ag's filled d levels too high, so such a compound's gap is typically 0.6 to 1.1 eV too narrow, and can close."], "caution": "Some of these results are doubtful; see the notes after them.", "values": {"host_band_gap_eV": 2.78, "stable_charges": [0, -1], "further_charges_may_be_stable": true, "transition_levels": [{"charges": "0/-1", "above_valence_band_eV": 1.3, "below_conduction_band_eV": 1.47}], "formation_energy_with_fermi_level_at_valence_band_top_eV": {"0": 2.2, "-1": 3.5}, "formation_energy_with_fermi_level_in_mid_gap_eV": 2.12, "growth_for_these_energies": {"chemical_potentials_from_elements_at_0_K_eV": {"H": -0.32}, "in_equilibrium_with": ["the phases into which the crystal would decompose, in its place", "elemental C", "I₂ gas at 1000 K and 1 bar", "solid CH₄ from the Materials Project", "solid NH₄I from the Materials Project"]}, "unpaired_electrons": {"0": 1, "-1": 0}, "capture_of_a_carrier": {"charge_before": 0, "captures": "electron", "zero_phonon_line_eV": 1.47, "relaxation_energy_eV": 1.42, "mean_phonon_energy_meV": 56, "huang_rhys_factor": null, "classical_barrier_to_nonradiative_capture_eV": 0.0, "emission_peak_if_radiative_eV": null, "emission_width_at_300_K_eV": null}}, "structure": {"cell": {"a": 7.62, "b": 8.358, "c": 11.757, "alpha": 93.45, "beta": 91.34, "gamma": 109.84}, "sites": [["N", "2i", 0.1274, 0.4238, 0.3769], ["N", "2i", 0.2003, 0.22, 0.1219], ["H", "2i", 0.0173, 0.297, 0.0259], ["H", "2i", 0.0209, 0.1927, 0.4487], ["H", "2i", 0.0929, 0.888, 0.2863], ["H", "2i", 0.1167, 0.3822, 0.7706], ["H", "2i", 0.2057, 0.6509, 0.2997], ["H", "2i", 0.2273, 0.1561, 0.7989], ["H", "2i", 0.2631, 0.9471, 0.9321], ["H", "2i", 0.3068, 0.856, 0.6078], ["H", "2i", 0.4131, 0.0735, 0.3179], ["H", "2i", 0.4937, 0.0875, 0.1757], ["Cu", "2i", 0.3916, 0.4476, 0.4122], ["Cu", "2i", 0.4302, 0.4095, 0.0804], ["C", "2i", 0.0155, 0.715, 0.5991], ["C", "2i", 0.0283, 0.2005, 0.0805], ["C", "2i", 0.0704, 0.9719, 0.2251], ["C", "2i", 0.0872, 0.541, 0.3181], ["C", "2i", 0.092, 0.4769, 0.7199], ["C", "2i", 0.1064, 0.0512, 0.8212], ["C", "2i", 0.1275, 0.9344, 0.8945], ["C", "2i", 0.1994, 0.7423, 0.6319], ["C", "2i", 0.2212, 0.1073, 0.1936], ["C", "2i", 0.239, 0.6212, 0.6943], ["C", "2i", 0.4156, 0.1348, 0.2383], ["S", "2i", 0.4671, 0.6352, 0.7374], ["I", "2i", 0.3738, 0.6939, 0.0658], ["I", "2i", 0.3974, 0.2275, 0.563]], "relaxed_in": "r²SCAN+rVV10", "starting_structure": "a measured one from the Crystallography Open Database"}, "ground_state": {"method": "r²SCAN+rVV10", "program": "our DFT code", "energy_above_hull_meV_per_atom": 224, "magnetic_order": "none"}, "notes_on_the_results": {"notes": ["Charges from +3 to −1 were calculated, in a supercell of 112 atoms whose images lie 9.2 Å apart. There, at one mean-value k-point, away from Γ, VASP relaxed twelve defect structures with PBEsol, and then, with r²SCAN+rVV10, the best at each charge that the defect held. A relaxation stops, often at its first step in the second functional, once it is predicted to gain under 4 meV more in the first or 8 meV in the second, and that gain is counted. One that runs out of steps may have up to 50 meV left. The size correction (after Kumagai and Oba) uses a static permittivity of 3.7 to 5.1 by axis. Of two sites it is on the one that is lowest at a charge of +1, by 0.19 eV in PBEsol. Its other charges were started only there, and on another site its levels may differ. Of the ten sites that H has, only three were calculated.", "Aligned by the mean electrostatic potential, HSE06's valence-band top lies 0.69 eV below r²SCAN+rVV10's, and its conduction-band bottom 0.33 eV above r²SCAN+rVV10's, whose gap is 1.76 eV with the supercell's settings. These values leave out spin–orbit coupling, which narrows the ground state's gap by 0.04 eV. Unless it is said below, a deep level stays put while those edges move, so its depth changes by that edge's shift.", "No positive state was found to be stable in the gap (though the crossing (+1/0) lies only 0.12 eV inside the valence band).", "At a charge of 0, with one unpaired electron and 65% of the atoms' spin on one C, its nearest C (at first 1.08 Å away) moves about 0.05 Å outwards. At a charge of −1, one H atom nearby moves 1.2 Å, to lie between two empty sites, and then has 1 C at 1.10 Å, while 5 other H atoms move 0.6 to 1.1 Å, and two C have formed a bond of 1.53 Å.", "By these energies the crystal can't form from H₂, I₂ and N₂ at 1000 K and 1 bar (−0.71 eV for H, −1.06 eV for I and −1.03 eV for N), so, of the growths that its competing phases allow, the one that needs the least of those gases is taken, whether or not it is the best. These energies put the crystal 224 meV per atom above its competing phases of other formulas, so it is taken as level with them, which narrows the chemical potentials' range or fixes them.", "At a charge of 0 the defect can capture an electron from the conduction-band bottom, which frees 1.47 eV. The atoms then move, by 11.3 amu^½ Å in mass-weighted distance, and give 1.42 eV to phonons, so the emission peaks at 0.05 eV. Of that relaxation, 0.07 eV is the correction for the cell's size, mostly for the ions' polarisation beyond it. The motion and its forces are only those within the cell. By the forces that set off that motion, the phonons' mean energy is 56 meV, and so the Huang–Rhys factor is 25. That makes the band 0.67 eV wide at half its height in the cold, and 0.75 eV at 300 K. The two states' parabolas cross 0.00 eV up, which is the classical barrier to capture without light. Any error in HSE06's gap passes into these energies. Stiff modes rule the phonons' mean energy, and far softer ones the atoms' motion, so that Huang–Rhys factor can't be trusted. By these energies so much of what the capture frees goes to phonons that it would hardly give light, so its peak and width are only for information. In our tests in GaN, this method's emission peaks were 0.15 to 0.9 eV too low.", "It didn't settle on every site, so a lower one may have been missed.", "A separate search, for the crystal's doping limits, found this defect lower, with a formation energy at the valence-band top of 3.04 eV at a charge of −1, though perhaps on another site. So a stable charge or a level may be missing or wrong here.", "These numbers aren't settled, and are only for information. With the Fermi level at the valence-band top, the formation energy came out at 2.32 eV at a charge of +1.", "No growth is in equilibrium with so unstable a crystal. Its own atoms' chemical potentials are on average 0.22 eV higher than those that are used, and one element's may be many times that, which would shift the formation energies, but not the levels.", "Only the nearest neighbours are listed, so longer bonds may be left out. HSE06 often makes so wide a gap too narrow, by a few tenths of an eV or, in the widest, by over 2 eV, so levels may lie further from one edge or both than is given, and one just inside the true gap may be missed. The edges' error also passes into the formation energies of charged states, and of those with a shallow or localised carrier."], "on_the_method": {"known_error": "This sort of defect wasn't checked systematically, but donors' levels deeper than 0.1 eV were 0.4 eV from measured ones on average, and anion vacancies' 0.6 eV; formation energies were 0.5 eV off for Schottky and Frenkel pairs, nearly all in halides, and a like calculation of neutral oxygen vacancies was 0.8 eV off."}}, "run_times": {"this_property": ["Our DFT code, r²SCAN single point, 2 runs (56 atoms): 11 s (18 k-points) and 24 s (60 k-points) on 16 vCPUs (AMD EPYC).", "Our DFT code, r²SCAN single point with band energies, 3 runs (56 atoms): from 30 s (18 k-points, bands at 64 k-points) to 48 s (32 k-points, bands at 4 k-points) on 16 vCPUs, summing to 1.8 min.", "Our DFT code, HSE06 single point with band energies (56 atoms, 18 k-points, bands at 3 k-points): 7.6 min on 32 vCPUs (Intel Xeon).", "Our DFT code, r²SCAN DFPT Γ-point phonons, permittivity and Born charges with their ground state (56 atoms, 24 k-points, further k-points of its own for the field's response): 13 min on 16 vCPUs (Intel Xeon).", "pydefect, finite-size charge corrections, 13 runs: 2 to 4 s each on 4 vCPUs, summing to 34 s.", "Its runs, timed or not, include those on the perfect crystal, and any on an element, but not those behind its hull of competing phases."]}}